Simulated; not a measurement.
{"step": "Al(CH3)3Cl* + CoCl* → Al(CH3)2Cl* + Co(CH3)Cl*", "face": "CoAl(110)", "about": "Part of a network of reactions for the thermal atomic layer deposition of CoAl on itself. The slab was cut from the crystal at rev-vdW-DF2's lattice (a = 2.839 Å), and is 6.2 Å thick, with its lowest 50% of atoms held and Al and Co outermost. It's the face that NiAl and RhAl have lowest in rev-vdW-DF2, and its surface energy is 5% above that of CoAl's own lowest, (210), at the middle of the film's range of chemical potentials. In rev-vdW-DF2's tests of this slab with Cl, CO and an adatom, a finer k-mesh than the energies' moved an energy of adsorption by up to 0.02 eV (0.8%), a wider cell (where the site was the same) by 0.006 eV (0.3%), and more held layers by 0.04 eV (1.9%), where the percentages are of those energies' mean size. The clean slab has no moment in rev-vdW-DF2, but r²SCAN+rVV10 has a magnetic state that is 41 meV an atom lower, which isn't used.", "method": "Plane-wave PAW DFT in our DFT code. rev-vdW-DF2 made the structures and vibrations, from starts that learned potentials proposed, and r²SCAN+rVV10, optB88-vdW and RPBE are single points on those structures. optB88-vdW is close kin to rev-vdW-DF2, so their agreement shows little, and RPBE has no dispersion, so it binds large fragments too weakly. A star marks what is adsorbed. Each fragment is alone in its cell on a clean face, where a film that grows is crowded and rough. Energies are electronic, with no zero-point energy unless they say so. The slab is Al32Co32, with its lowest 32 atoms held, in a cell of 0.91 nm² by 25 Å, with a dipole correction. Its k-mesh is 2×2 shifted for structures and 3×3 shifted for energies, which are extrapolated from a Gaussian smearing of 0.2 eV. Each energy had a search for lower electronic states. rev-vdW-DF2's also tested for a magnet, and the other methods have spin only where it found one. Wavenumbers are with the slab held still, so by the reduced mass the stretch of a bond to one of its atoms is too low, by up to about half where that atom is much the lighter. Reactants and products are each at their lowest found, and apart, from runs that aren't among those timed here. For a metal complex that any cycle doses, a whole silane, H2, O2, O3 and N2O, that is only among the forms in which it lands from the gas. Atoms count as bonded within 1.22 times the sum of their covalent radii plus 0.1 Å, and hollows of different stacking aren't told apart.", "search": "The learned potential PET-MAD began 36 scans and 80 guesses with the bonds half made, and refined the lowest, which it also tried at 24 other places. Another learned potential climbed from 32 copies of the lowest tops. DFT tried 3 of the lowest paths, and a lower one may exist. Moves between sites and conformers are taken to be faster than the step. One calculator jumped between all these structures, which is the likely cause of any warning on its trajectory's energy.", "known_errors": ["Against 15 barriers of small molecules on Ru, Rh, Ir and NiAl, derived from measurements (three are those of functionals that match molecular beams, one of them RPBE), the mean absolute error was 0.41 eV (46% of the mean size) in rev-vdW-DF2, 0.50 (55%) in r²SCAN+rVV10, 0.35 (39%) in optB88-vdW and 0.16 (18%) in RPBE. On average rev-vdW-DF2 put the 7 from the gas 0.56 eV (77%) too low, the 5 splittings on the surface 0.29 eV (31%) too low and the 3 recombinations 0.28 eV (22%) too high. In rev-vdW-DF2, 29 differences between them of over 0.2 eV (0.87 on average) were 58% off, and 86% had the right sign. So rev-vdW-DF2 missed our pass mark (0.2 eV and 25%, with differences under 50% off and 85% right in sign). RPBE met it. Trends between faces are barely tested. No measured case had a halogen, a precursor or a large ligand, or was on Mo or a silicide.", "In all 26 whole reactions that were checked against tabulated enthalpies (of metal halides, carbonyls and RuO₄), all four methods put the way from the gaseous precursor to the film too far uphill, by a mean 1.6 to 1.9 eV a molecule (47% to 57% of the mean size). Their spread doesn't show this error, and how it's shared among the steps is unknown.", "A random 162 steps were searched again on PET-MAD alone, about three times as hard and from another seed. In rev-vdW-DF2 its top was over 0.1 eV lower (about 14% of a typical barrier) in 24, and that much higher in 11. Only 10 of the lower ones were converged saddles that lead to the products, and those were at most 0.5 eV lower.", "As a test of the program alone, VASP made r²SCAN+rVV10 single points on the same structures for 1099 steps of smaller fragments without spin. Its barriers differed from our DFT code's by a mean 0.004 eV (0.6% of their mean size), and by at most 0.03."], "outcome": "On the lowest proposed path DFT couldn't converge this step's saddle, so the barrier is only an estimate, which may be too high or too low. The top is no stationary point: DFT relaxed it with its reacting coordinates held where PET-MAD's path was highest, and with springs on any other bond within the adsorbate that was about to part. ", "reaction_energy_eV": {"rev-vdW-DF2": -0.59, "optB88-vdW": -0.44, "RPBE": -0.03, "signs": "too near zero to tell"}, "in_rev-vdW-DF2": {"apart": {"Al(CH3)3Cl*": "H to 1 Co; Cl to 1 Co", "CoCl*": "Co to 2 Al and 2 Co", "Al(CH3)2Cl*": "Al to 2 Al and 2 Co; Cl to 1 Co", "Co(CH3)Cl*": "Co to 2 Al and 2 Co; C to 1 Co; Cl to 1 Co"}, "at_the_top": {"bonds_to_the_slab_Å": {"H9–Co(s)": [1.79], "Cl14–Co(s)": [2.35], "Cl14–Al(s)": [2.51], "Co15–Co(s)": [2.28], "Co15–Al(s)": [2.33, 2.34]}, "own_bonds_Å": {"Al1–C2": 1.97, "Al1–C6": 2.04, "C6–H9": 1.15, "Al1–C10": 1.96, "Al1–Cl14": 2.58, "Co15–Cl16": 2.13}, "bader_charge_e": -1.45, "bader_charges_e": {"Al1": 2.26, "C2": -0.72, "C6": -0.67, "C10": -0.72, "Cl14": -0.74, "Co15": -0.3, "Cl16": -0.53}, "work_function_eV": {"clean": 5.0, "with_it": 5.14}, "d_band_centre_of_the_bonded_atoms_when_clean_eV": -0.72, "moment_of_the_cell_μB": 2.94, "largest_move_of_a_slab_atom_Å": 0.16, "wavenumbers_cm-1": "55i 44 46 54 73 81 88 89 97 115 120 135 143 154 177 183 186 201 239 249 363 488 570 577 595 641 655 697 725 840 964 1165 1178 1284 1374 1388 1394 1400 1404 2443 2884 2929 2949 2960 2992 2995 3018 3036", "structure_Å": "Al1 0.00 0.00 3.61; C2 1.79 0.78 3.82; H3 2.44 0.12 4.41; H4 2.28 0.96 2.85; H5 1.75 1.76 4.34; C6 -1.21 1.09 2.38; H7 -0.63 1.98 2.10; H8 -2.19 1.36 2.78; H9 -1.36 0.29 1.58; C10 -0.83 -1.15 4.96; H11 -0.09 -1.84 5.41; H12 -1.66 -1.76 4.55; H13 -1.25 -0.55 5.78; Cl14 0.65 -1.86 1.95; Co15 4.61 0.00 1.61; Cl16 5.85 -1.20 2.86; Co(s) -1.45 0.87 -0.11; Al(s) -0.77 -1.47 -0.08; Co(s) 1.71 -1.55 -0.13; Al(s) 5.93 0.90 -0.09; Al(s) 4.16 -1.56 -0.09; Co(s) 3.45 0.87 -0.15"}}, "doubts": ["Some of these results are doubtful; see the notes after them."], "notes_on_the_results": {"doubts": ["CoCl* has a moment, but r²SCAN+rVV10 would make the whole slab a magnet. So that method ran without spin, and its energy includes rev-vdW-DF2's change with spin, of -0.49 eV.", "CoCl* had the program's warning on its electronic state: lower energy magnetic state.", "Co(CH3)Cl* has a moment, but r²SCAN+rVV10 would make the whole slab a magnet. So that method ran without spin, and its energy includes rev-vdW-DF2's change with spin, of -0.01 eV.", "The top has a moment, but r²SCAN+rVV10 would make the whole slab a magnet. So that method ran without spin, and its energy includes rev-vdW-DF2's change with spin, of -0.44 eV.", "The top had the program's warning on its electronic state: unconfirmed state."]}, "run_times": ["a search for a fragment's poses with the learned potential PET-MAD (78 atoms): 296 s on 16 vCPUs (AMD EPYC).", "a search for a step's saddles with the learned potential PET-MAD (80 atoms): 3,313 s on 16 vCPUs (AMD EPYC).", "rev-vdW-DF2 search for a saddle and its ends in our DFT code, with the learned potential PET-MAD choosing the steps (80 atoms): 3,845 s on 16 vCPUs (AMD EPYC).", "rev-vdW-DF2 relaxation of a slab in our DFT code (64 atoms): 17 s on 16 vCPUs (AMD EPYC).", "rev-vdW-DF2 single point on a slab in our DFT code, with a search for lower electronic states, 4 runs (64 to 80 atoms): 11 to 446 s each on 16 vCPUs (AMD EPYC).", "r²SCAN+rVV10 single point on a slab in our DFT code, with a search for lower electronic states, 2 runs (64 to 80 atoms): 66 to 156 s each on 16 vCPUs (AMD EPYC).", "optB88-vdW single point on a slab in our DFT code, with a search for lower electronic states, 2 runs (64 to 80 atoms): 23 to 1,546 s each on 16 vCPUs (AMD EPYC).", "RPBE single point on a slab in our DFT code, with a search for lower electronic states, 2 runs (64 to 80 atoms): 18 to 263 s each on 16 vCPUs (AMD EPYC).", "searches for saddles and their ends with a learned potential, and not DFT (80 atoms): 53 s on one shared H100.", "rev-vdW-DF2 force constants of an adsorbate by finite differences in our DFT code, 3 runs (80 atoms): 481 to 569 s each on 16 vCPUs (AMD EPYC)."]}